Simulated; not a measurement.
{"property": "binding of a point defect to a dislocation", "host": "Si", "host_structure": "diamond-cubic", "dislocation": "Frank partial of vacancy type", "burgers_vector": "1/3⟨111⟩, 3.14 Å long", "line": "⟨110⟩", "fault_plane": "{111}", "form": "5/7 ring, with every atom fourfold (rings as seen along the line), which in r²SCAN lies 0.07 eV/Å above the lowest form found", "defect": "Ru in place of Si", "series": ["Substitutes for Si, and its vacancy, at the Frank partial of vacancy type in Si, by defect", "Ru in place of Si at the dislocations of Si, by dislocation", "Substitutional Ru at the Frank partial of vacancy type in diamond-cubic elements, by host"], "definition": "The defect's energy in the perfect crystal less that at its best place found at the core, each over the same cell without it, so that a positive value means attraction. The defect is defined by the atoms added and removed, and may take any shape. The main value has the Fermi level at the middle of each method's own gap, and on each side the charge that HSE06 makes stable there, among those found. The cores' own bands keep their filling.", "cell": "A periodic cell of 616 atoms, 15.4 Å long along the line, has two straight dislocations of opposite sign, joined by a ribbon of intrinsic stacking fault. Each lies 16 Å from the nearest other, and the cell was strained to cancel its mean stress, except along the line. One dislocation takes the defect.", "method": "Plane-wave PAW DFT in our DFT code, at 0 K, with no vibrations or spin–orbit coupling. Every run has a cutoff of 330 eV (the middle of its fade, and below the program's default for many elements) and Gaussian smearing of 0.01 eV. r²SCAN relaxed the structures, at its own lattice. The values in HSE06 and a dielectric-dependent r²SCAN hybrid (8.5% exact exchange, which is 1/ε∞ in r²SCAN) are single points on those. Each supercell's energy follows our DFT code's search for lower electronic states, magnetic ones included. The reference is a perfect supercell of 576 atoms with the same length along the line. Forces are under 0.02 eV/Å, at the k-point (¼, ¼, ¼). Charged cells have Kumagai and Oba's correction, with r²SCAN's static permittivity (a mean of 11.7), and the two cells are aligned by the potential at the atoms farthest from the cores. A charge counts only where our own test finds its carriers bound to the defect, and not spread through the cell or along a core. A carrier that only a hybrid's own relaxation would trap is missed.", "search": "At the core the learned potential PET-MAD made 65 relaxations, from unlike sites and from random leaps. At each charge of the main search another learned potential relaxed 45 starts. DFT relaxed 17 structures: the lowest of those and some sites picked for their strain or bonding, and at other charges its own lowest and some with a bond opened. The perfect crystal was searched likewise, with 4 in DFT.", "known_errors": "This kind of calculation missed its small check against measurements. In Si, r²SCAN binds neutral O 44% and neutral B 90% more strongly than measured, and neutral Au 53% more weakly, though measurements average over sites. A weaker check of sites, mostly against images of nitride alloys, passed with 9 of 10: in eight cases in GaN, AlN and diamond (four from one experiment) r²SCAN puts the solute on the observed side of the core, as its size alone would, and in GaN it picks the dislocation that gathers more Al, but not the one that gathers more Mg. Binding energies in other hosts, and the charge levels, are unchecked. In 15 repeats, a cell with 1.8 times the atoms changed r²SCAN's binding by 0.025 eV (3%) on average, and by up to 0.08 eV (20%) for a charged dopant in GaAs. In 5, a longer line changed it by 0.016 eV (1%) on average. In 29 random cases, two searches from different seeds, one twice as wide and neither with exchanges of atoms, gave main values within 0.05 eV in 25. For a vacancy and an interstitial in SiC they differed by 0.6 and 0.7 eV (19 and 66%). In 6 cases the energy at some charge differed by over 0.1 eV, so the other charges and the levels are less sure. On 67 bindings in 14 semiconductors, r²SCAN in VASP differed by 0.024 eV (2%) on average, and at most by 0.18 eV (43%), for Cu in InP. That leaves out five in which VASP ended in another spin state, and those in which it gave no value. In 58 tests of r²SCAN, PBEsol and RPBE on small cells, these settings gave forces within 0.5% of those at 600 eV with the default cores.", "charge": {"at_the_core": 0, "in_the_perfect_crystal": 0}, "binding_energy_eV": {"r²SCAN": 1.08, "HSE06": 1.25, "dielectric-dependent r²SCAN hybrid": 1.11}, "by_charge": {"+2": {"r²SCAN at the core": "leaves holes in a band", "r²SCAN in the perfect crystal": "leaves holes in a band"}, "0": {"r²SCAN at the core": "5 Si at 2.23–2.62 Å, 0.0 μB", "r²SCAN in the perfect crystal": "4 Si at 2.31 Å, 0.0 μB"}, "−1": {"r²SCAN at the core": "6 Si at 2.34–2.55 Å, 1.0 μB", "r²SCAN in the perfect crystal": "not calculated"}, "−2": {"r²SCAN at the core": "6 Si at 2.34–2.56 Å, 0.0 μB, but not stable while the clean core is neutral, so the core itself may hold these carriers", "r²SCAN in the perfect crystal": "leaves electrons in a band"}}, "charge_levels": {"about": "Transitions between the charges that count, in eV above the perfect crystal's valence edge, so with no shallow, hydrogen-like ones. HSE06 has only the charges that r²SCAN makes stable, or nearly so, in or near its gap, at the core or in the crystal. The core's are given only within the window in which the clean core stays neutral, as judged by the clean array's bands and by opening a bond to trap two carriers.", "r²SCAN": {"crystal's_gap": 0.77, "in_the_perfect_crystal": "none found", "window": [0.15, 0.54], "at_the_core": "none found", "binding_eV_with_the_Fermi_level_at_the_window's_ends": [1.08, 1.1]}, "HSE06": {"crystal's_gap": 1.15, "in_the_perfect_crystal": "none found", "window": [0.17, 0.92], "at_the_core": {"0/−1": 0.79}, "binding_eV_with_the_Fermi_level_at_the_window's_ends": [1.25, 1.38]}}, "by_place": {"about": "r²SCAN's binding at each unlike place that it relaxed, with the charge 0 there and in the perfect crystal.", "columns": ["x from the core's middle (Å)", "y", "the clean site's volume (% over the crystal's)", "nearest atoms", "binding (eV)"], "rows": [[-0.2, 1.1, -5.0, "5 Si at 2.23–2.62 Å"], [0.4, 0.0, -3.4, "6 Si at 2.29–2.62 Å", 1.03], [0.9, 1.1, -5.0, "7 Si at 2.42–2.65 Å", 0.98], [1.0, -0.7, 5.8, "6 Si at 2.34–2.56 Å", 0.92], [-2.2, 1.0, -10.0, "6 Si at 2.32–2.54 Å", 0.18], [-7.3, 10.8, 0.2, "4 Si at 2.29–2.34 Å", -0.03, "between the dislocations"], [2.6, 2.6, 9.8, "4 Si at 2.30–2.51 Å", -0.09]]}, "structures_in_r²SCAN": {"about": "Of the main states. Atoms are given in Å from the guest, with z along the line, and at the core y normal to {111}. The crystal's nearest neighbours are 2.36 Å apart. A Löwdin charge depends on its basis, and suits only a comparison of the two places.", "clean_core": {"period_ang": 3.85, "in_7.70_ang_of_line": {"rings_of_3_4_5_or_7_atoms": {"5": 4, "7": 6}, "atoms_without_their_four_usual_neighbours": {}}, "shortest_and_longest_bonds_ang": {"Si–Si": [2.26, 2.56]}, "least_and_greatest_bond_angle_deg": [85, 134]}, "at_the_core": {"ang_from_the_core's_middle": 1.2, "side": "level with its middle", "clean_site's_Voronoi_volume_percent_over_the_crystal's": -5.0, "clean_site's_neighbours": {"Si": 4}, "electron's_potential_energy_at_the_clean_site_over_the_far_atoms'_eV": 0.25, "nearest_atoms": "5 Si at 2.23–2.62 Å", "ang_off_its_site": 0.68, "host_atoms_that_moved_over_0.3_bonds": 0, "Lowdin_charge_e": 0.1, "moment_added_to_the_cell_muB": 0.0, "atoms": ["Ru 0.00 0.00 0.00", "Si -0.27 -1.16 -1.89", "Si -0.72 2.25 -0.24", "Si -0.03 -1.38 1.93", "Si -2.38 -0.13 -0.14", "Si 1.73 -1.89 -0.57", "Si 1.69 2.34 -0.44", "Si 3.00 -1.04 1.30", "Si 2.81 1.46 1.48", "Si -2.78 -2.41 -0.24", "Si -0.59 -0.05 3.80", "Si -1.68 -3.03 1.71", "Si 2.78 -1.05 -2.61", "Si 2.78 1.46 -2.42", "Si -0.75 0.04 -3.89", "Si -1.58 3.21 1.72", "Si -1.67 -3.04 -2.18", "Si -3.74 0.48 1.67", "Si -1.61 3.22 -2.19", "Si 1.91 -2.15 3.10"]}, "in_the_perfect_crystal": {"nearest_atoms": "4 Si at 2.31 Å", "ang_off_its_site": 0.0, "host_atoms_that_moved_over_0.3_bonds": 0, "Lowdin_charge_e": 0.07, "moment_added_to_the_cell_muB": 0.0, "relaxation_volume_from_the_cell's_pressure_ang3": -2.9, "atoms": ["Ru 0.00 0.00 0.00", "Si 0.00 2.31 0.00", "Si 1.09 -0.77 1.89", "Si 1.09 -0.77 -1.89", "Si -2.18 -0.77 0.00", "Si 3.33 0.00 1.91", "Si -3.32 0.00 1.92", "Si 1.10 -3.14 1.91", "Si 2.22 3.13 0.00", "Si -1.11 3.13 1.92", "Si 3.33 0.00 -1.92", "Si -0.01 0.00 3.84", "Si -2.21 -3.14 0.00", "Si 1.10 -3.14 -1.92", "Si -1.11 3.13 -1.93", "Si -3.32 0.00 -1.93", "Si -0.01 0.00 -3.84"]}}, "run_times": ["r²SCAN relaxation of the host alone in the dipole's cell, with a search for lower electronic states, in our DFT code (616 atoms): 462 s on 32 vCPUs (AMD EPYC).", "a search of a defect's sites and shapes, with the learned potential PET-MAD, 2 runs (576 to 616 atoms): 403 to 762 s each on 16 vCPUs (AMD EPYC).", "r²SCAN relaxation of the defect in the dipole's cell, with a search for lower electronic states, in our DFT code, 17 runs (616 atoms): 49 to 125 s each on one H100.", "relaxations with a learned potential, and not DFT, 7 runs (576 to 616 atoms): 5 to 11 s each on one shared H100.", "r²SCAN relaxation of the host after the guest has left, in the dipole's cell, with a search for lower electronic states, in our DFT code, 3 runs (616 atoms): 30 to 32 s each on one H100.", "HSE06 single point of the defect in the dipole's cell, with a search for lower electronic states, in our DFT code, 3 runs (616 atoms): 69 to 75 s each on one H100.", "HSE06 single point of the host alone in the dipole's cell, with a search for lower electronic states, in our DFT code (616 atoms): 51 s on one H200.", "r²SCAN relaxation of carriers that the clean core traps, in the dipole's cell, with a search for lower electronic states, in our DFT code, 2 runs (616 atoms): 401 to 707 s each on 32 vCPUs (AMD EPYC).", "dielectric-dependent r²SCAN hybrid single point of the defect in the dipole's cell, with a search for lower electronic states, in our DFT code (616 atoms): 83 s on one H100.", "dielectric-dependent r²SCAN hybrid single point of the host alone in the dipole's cell, with a search for lower electronic states, in our DFT code (616 atoms): 67 s on one H200.", "r²SCAN relaxation of the host alone in the perfect supercell, with a search for lower electronic states, in our DFT code (576 atoms): 321 s on 32 vCPUs (AMD EPYC).", "r²SCAN relaxation of the defect in the perfect supercell, with a search for lower electronic states, in our DFT code, 4 runs (576 atoms): 43 to 57 s each on one H100.", "HSE06 single point of the defect in the perfect supercell, with a search for lower electronic states, in our DFT code (576 atoms): 58 s on one H100.", "HSE06 single point of the host alone in the perfect supercell, with a search for lower electronic states, in our DFT code (576 atoms): 47 s on one H100.", "dielectric-dependent r²SCAN hybrid single point of the defect in the perfect supercell, with a search for lower electronic states, in our DFT code (576 atoms): 72 s on one H100.", "dielectric-dependent r²SCAN hybrid single point of the host alone in the perfect supercell, with a search for lower electronic states, in our DFT code (576 atoms): 56 s on one H200."]}